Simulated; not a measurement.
{"title": "First ligand exchange, on hydroxylated hexagonal La₂O₃(0001), with 10.0 OH per nm²: Hf(NMe₂)₄ binds at O–H and loses NMe₂ as HNMe₂", "sort": "first ligand exchange", "process": "Steps of this sort occur in a precursor's half-cycle of atomic layer deposition. These molecules and this surface are one of many combinations that were calculated for comparison, and need not be a working process.", "equation": "O–H* + Hf(NMe₂)₄ → O–Hf(NMe₂)₃* + HNMe₂", "notation": "A star marks what is bound to the surface. NMe₂ is dimethylamido.", "surface": "hydroxylated hexagonal La₂O₃(0001), with 10.0 OH per nm²", "molecules": ["Hf(NMe₂)₄, tetrakis(dimethylamido)hafnium (TDMAH)", "HNMe₂, dimethylamine"], "series": [{"series": "on several surfaces: Hf(NMe₂)₄ binds at X–H and loses NMe₂ as HNMe₂", "what_changes": "the surface", "here": "hydroxylated hexagonal La₂O₃(0001), with 10.0 OH per nm²"}, {"series": "on hydroxylated hexagonal La₂O₃(0001), with 10.0 OH per nm²: M(NMe₂)₄ binds at O–H and loses NMe₂ as HNMe₂", "what_changes": "the central atom M", "here": "Hf"}, {"series": "on hydroxylated hexagonal La₂O₃(0001), with 10.0 OH per nm²: HfL₄ binds at O–H and loses L as HL", "what_changes": "the ligand L", "here": "NMe₂"}], "method": {"slab": "The slab was cut from the bulk crystal, with 2 layers of five planes, of which the lowest is held. Water was split on it, at places that were sought with the learned potential PET-MAD and ranked in r²SCAN+rVV10. Its top layer is an oxyhydroxide, with one OH in twelve buried. Its back is bare and relaxed. The cell has r²SCAN+rVV10's own lattice constants. The ending has many forms. This is the lowest that a search found in this cell, and an adsorbate may bring about a lower one. For this record DFT relaxed all but the 45 held atoms of the slab's 108 (La₃₆H₁₂O₆₀), in a periodic cell of 11.79 by 11.79 Å at 120° (1.20 nm²) that is 30 Å high.", "dft": "Plane-wave PAW DFT in our DFT code, with a cutoff of 540 eV (around which the plane waves fade out), the Γ point alone, Gaussian smearing of 0.01 eV and a dipole correction. Each gas is one molecule in a box, at the same cutoff. Structures were converged on r²SCAN+rVV10's own forces, to 0.03 eV/Å unless a doubt says otherwise, by our optimiser, in which a learned potential only chooses the next point. Each energy is then a single point with a search for lower electronic states, magnetic ones included. The values in HSE06-D3(BJ), rev-vdW-DF2, RPBE and ωB97M-V are such single points on r²SCAN+rVV10's structures, and not those methods' own minima or saddles. RPBE has no dispersion term, so can put a state that dispersion binds, as it does a large adsorbed molecule, far too high.", "search": "Paths were searched with the potential PET-MAD (PET-MAD-S 1.6, learned from r²SCAN without spin), with D3(BJ) added. From 32 choices of reacting atoms it relaxed 283 poses with the bonds half made, tried to climb from 33 of them to saddles, and drove the bonds from 20 other starts, and found 44 paths, repeats included. The choices were of these sorts: at an OH bonded to two La, with that group's own hydrogen; at an OH bonded to three La, with that group's own hydrogen; at an OH bonded to three La, with the proton of a neighbour, an OH bonded to two La; at an OH bonded to two La, with the proton of a neighbour, an OH bonded to three La; at an OH bonded to three La, with that group's own hydrogen, from a start that also touches an OH bonded to three La. A second learned potential made 191 further searches for saddles and relaxed 200 poses of the adsorbed gas. 12 of the lowest paths were then tried in DFT. The record gives one that runs downhill from the gas if there is one, and otherwise the lowest, preferring those without side reactions. Each saddle has a negative curvature in DFT, and was followed down on both sides. A lower path, or another reaction altogether, may exist. Any barrier between the gas and the path's start wasn't searched for in DFT.", "zero_point_terms": "They are harmonic, from the vibrations of 15 atoms at and around the reacting bonds, with all the others held. Each is for r²SCAN+rVV10's own states, and needn't suit a method whose value is between others. None is given for a value whose free molecule isn't wholly among those atoms.", "warnings": "The optimiser's points go through the program's interface for dynamics, which can warn of a trajectory's energy whenever the search jumps to an unrelated structure. A real change of electronic state at a given structure shows against its single point, and is then listed as a doubt."}, "known_errors": ["This sort of step missed our check against measurements. Against 4 measured apparent activation energies, of silanes with silica's OH and of water with Al–CH₃, with zero-point terms added, r²SCAN+rVV10 was off by 0.27 eV on average (31% of their mean size), and too low in 2. On the same structures the error was 0.26 eV (30%) in HSE06-D3(BJ), 0.28 eV (33%) in rev-vdW-DF2, 0.48 eV (56%) in RPBE. Of 5 differences over 0.3 eV between those cases, r²SCAN+rVV10 had the right sign in 3, and was off by 0.45 eV (55%) on average. One reference was measured in supercritical CO₂, and one is our slope through two measured rates. No barrier of a metal precursor, or on a nitride, was checked. As a rough test of energies, one molecule's ligand exchanges in r²SCAN+rVV10 released this share of a whole cycle's measured heat, which includes the film's condensation: 72% for Al₂O₃.", "In 97 random steps of this kind, searched with one potential, a second search with twice the tries found a path more than 0.1 eV lower, or one with no barrier, in 16, where barriers averaged 0.9 eV. Three slower ones hadn't ended, and neither search can find a mechanism that wasn't among its routes.", "On our structures, mostly of non-metals, VASP's single points repeated 133 of r²SCAN+rVV10's barriers to 0.008 eV on average (1% of their mean size), and 159 reaction energies to 0.012 eV (1%). A finer k-mesh moved such values by under 0.01 eV on average (under 1%), and by 0.17 eV at most.", "Energies are electronic ones, extrapolated to no smearing, with no zero-point, thermal or entropy terms and no spin–orbit coupling. They hold for this slab and coverage, and the slab's size wasn't varied for this case."], "doubts": ["Some of these results are doubtful; see the notes after them."], "reacting_bonds": {"site_and_mechanism": "at an OH bonded to two La, with the proton of a neighbour, an OH bonded to three La", "bonds_to_form": ["H108–N111", "Hf109–O101"], "bonds_to_break": ["O87–H108"], "pairs_that_the_search_drew_together": ["H104–O87"], "bonds_free_to_break_or_stay": ["Hf109–N111", "O101–H104"]}, "outcome": "One saddle was found on the path. The path's largest rise is from the path's end to the products apart.", "values": [{"quantity": "barrier", "definition": "The energy of the saddle less that of the path's start.", "eV": {"r²SCAN+rVV10": 0.05, "HSE06-D3(BJ)": 0.08, "rev-vdW-DF2": 0.01, "RPBE": -0.02, "ωB97M-V": 0.14}, "agreement": "The slab's 4 methods with dispersion span 0.13 eV.", "zero_point_term_to_add_eV": {"r²SCAN+rVV10": -0.1}}, {"quantity": "saddle's energy from the gas", "definition": "The energy of the saddle less that of the reactants apart. It's negative where the saddle lies below the gas's level.", "eV": {"r²SCAN+rVV10": -2.1, "HSE06-D3(BJ)": -2.27, "rev-vdW-DF2": -1.68, "RPBE": 0.71, "ωB97M-V": -2.07}, "agreement": "The slab's 4 methods with dispersion agree on the sign, and span 0.59 eV, or 28% of r²SCAN+rVV10's value. RPBE, without dispersion, has the opposite sign to r²SCAN+rVV10."}, {"quantity": "reverse barrier", "definition": "The energy of the saddle less that of the path's end.", "eV": {"r²SCAN+rVV10": 0.34, "HSE06-D3(BJ)": 0.34, "rev-vdW-DF2": 0.38, "RPBE": 0.59, "ωB97M-V": 0.4}, "agreement": "The slab's 4 methods with dispersion span 0.06 eV, or 18% of r²SCAN+rVV10's value.", "zero_point_term_to_add_eV": {"r²SCAN+rVV10": -0.16}}, {"quantity": "largest rise", "definition": "Each method's own largest rise from one state to a later one, between the reactants and the products, among the states that it calculated. In r²SCAN+rVV10 it's from the path's end to the products apart.", "eV": {"r²SCAN+rVV10": 0.81, "HSE06-D3(BJ)": 0.77, "rev-vdW-DF2": 0.67, "RPBE": 0.73, "ωB97M-V": 0.88}, "agreement": "The slab's 4 methods with dispersion span 0.21 eV, or 26% of r²SCAN+rVV10's value."}, {"quantity": "adsorption energy", "definition": "The energy of the path's start less that of the reactants apart. It's negative where the gas binds, before it reacts. Places near the reacting sites were searched, and DFT also began from the lowest pose of a separate search over the whole face.", "eV": {"r²SCAN+rVV10": -2.16, "HSE06-D3(BJ)": -2.35, "rev-vdW-DF2": -1.7, "RPBE": 0.73, "ωB97M-V": -2.21}, "agreement": "The slab's 4 methods with dispersion agree on the sign, and span 0.65 eV, or 30% of r²SCAN+rVV10's value. RPBE, without dispersion, has the opposite sign to r²SCAN+rVV10."}, {"quantity": "reaction energy", "definition": "The energy of the products apart less that of the reactants apart. It's negative where the step releases energy. The surface after was relaxed from this path's end, and may not be in its lowest form.", "eV": {"r²SCAN+rVV10": -1.64, "HSE06-D3(BJ)": -1.84, "rev-vdW-DF2": -1.4, "RPBE": -0.29, "ωB97M-V": -1.6}, "agreement": "The slab's 4 methods with dispersion agree on the sign, and span 0.44 eV, or 27% of r²SCAN+rVV10's value. RPBE, without dispersion, has the same sign as r²SCAN+rVV10."}, {"quantity": "reaction energy to the lowest product found", "definition": "The same equation's energy, to the lowest product of a separate search over sites and conformers, which a learned potential proposed and DFT relaxed. No path to that product was calculated. This case's series take this value. Its route or site, before it relaxed: with the Hf set on three O of the face's, in a search over the places beside its anchor. In it O93 is bonded to Hf109, La74 and La78; Hf109 is bonded to O93, N120, N129, N138, O101 and O88.", "eV": {"r²SCAN+rVV10": -2.42, "HSE06-D3(BJ)": -2.63, "rev-vdW-DF2": -2.02, "RPBE": -0.54, "ωB97M-V": -2.54}, "agreement": "The slab's 4 methods with dispersion agree on the sign, and span 0.61 eV, or 25% of r²SCAN+rVV10's value. RPBE, without dispersion, has the same sign as r²SCAN+rVV10."}, {"quantity": "reaction energy before anything leaves", "definition": "The energy of the path's end less that of the reactants apart.", "eV": {"r²SCAN+rVV10": -2.45, "HSE06-D3(BJ)": -2.61, "rev-vdW-DF2": -2.06, "RPBE": 0.12, "ωB97M-V": -2.48}, "agreement": "The slab's 4 methods with dispersion agree on the sign, and span 0.55 eV, or 22% of r²SCAN+rVV10's value. RPBE, without dispersion, has the opposite sign to r²SCAN+rVV10."}, {"quantity": "desorption energy of what leaves", "definition": "The energy of the products apart less that of the path's end. It includes the surface's relaxation afterwards, and no barrier to it was searched for.", "eV": {"r²SCAN+rVV10": 0.81, "HSE06-D3(BJ)": 0.77, "rev-vdW-DF2": 0.67, "RPBE": -0.41, "ωB97M-V": 0.88}, "agreement": "The slab's 4 methods with dispersion agree on the sign, and span 0.21 eV, or 26% of r²SCAN+rVV10's value. RPBE, without dispersion, has the opposite sign to r²SCAN+rVV10."}], "rate_constants": {"about": "log₁₀ of rates in s⁻¹ over one saddle at one site, by harmonic transition-state theory. Each takes its method's energies, and r²SCAN+rVV10's quantum vibrations of the atoms that the zero-point terms cover, with those under 50 cm⁻¹ raised to that. The spread is that of the methods with dispersion. It isn't the whole error, since tunnelling, other paths, anharmonic motion and the other atoms' entropy are left out. None is given where a barrier is too low for the theory, or from a molecule that the method binds by under 3kT. They haven't been checked against measurements, and aren't rates of growth or etching.", "tables": [{"of": "Backwards from the path's end over the saddle. The molecule can desorb instead, so this doesn't rank gases by how readily they react.", "rates": [{"celsius": 100, "log10_per_second": {"r²SCAN+rVV10": 10.3, "HSE06-D3(BJ)": 10.4, "rev-vdW-DF2": 9.7, "RPBE": null, "ωB97M-V": 9.4}, "spread_in_decades": 1.0}, {"celsius": 200, "log10_per_second": {"r²SCAN+rVV10": 10.9, "HSE06-D3(BJ)": 10.9, "rev-vdW-DF2": 10.4, "RPBE": null, "ωB97M-V": 10.2}, "spread_in_decades": 0.7}, {"celsius": 300, "log10_per_second": {"r²SCAN+rVV10": 11.3, "HSE06-D3(BJ)": 11.3, "rev-vdW-DF2": 10.9, "RPBE": null, "ωB97M-V": 10.7}, "spread_in_decades": 0.6}, {"celsius": 400, "log10_per_second": {"r²SCAN+rVV10": 11.5, "HSE06-D3(BJ)": 11.6, "rev-vdW-DF2": 11.2, "RPBE": null, "ωB97M-V": 11.1}, "spread_in_decades": 0.5}]}]}, "notes": ["The first path began above the adsorbed complex, and had its top at -1.74 eV from the reactants apart in r²SCAN+rVV10. So the potential also drove the step's bonds from that complex, and DFT tried the lowest of those paths. This record gives the second path. The first's last energy is -1.48 eV."], "states": {"about": "All of these are r²SCAN+rVV10's, unless a key names another method. An atom's number is its place in the cell, and a bonded neighbour is any atom within about 1.3 times the sum of the covalent radii, which at a saddle can be a mere contact. Energies count from the surface before the step, with any arriving gas far away. An imaginary wavenumber is from DFT's curvature along a direction that the optimiser's model gave, so its size is a lower limit. Stiff vibrations are the harmonic ones above 1300 cm⁻¹, of the atoms around the reacting bonds alone. A slab's gap and edges are those of the whole thin slab at its k-points, surface states and underside included, so they aren't the material's own. Where a molecule has no bound empty level, its LUMO is a state of its box. The dipole is the whole cell's, and is positive where its positive end is on top.", "in_order": [{"state": "the surface before the step", "is": "a minimum", "lengths_Å": {"O87–H108": 0.96, "H104–O87": 2.69, "O101–H104": 0.96}, "stiff_vibrations_per_cm": [3824, 3828], "bonded_neighbours_Å": {"O87": "H108 0.96, La78 2.47, La79 2.52, La75 2.63", "O101": "H104 0.96, La80 2.48, La78 2.50", "H104": "O101 0.96", "H108": "O87 0.96"}, "bader_charges_e": {"O87": -1.29, "O101": -1.28, "H104": 0.53, "H108": 0.53}, "gap_eV": {"r²SCAN+rVV10": 3.76, "HSE06-D3(BJ)": 4.39}, "band_edges_from_the_vacuum_eV": {"r²SCAN+rVV10": {"highest_filled": -4.61, "lowest_empty": -0.85}, "HSE06-D3(BJ)": {"highest_filled": -5.22, "lowest_empty": -0.83}}, "dipole_e_Å": 0.69}, {"state": "the arriving gas", "is": "a molecule of HfC₈H₂₄N₄", "lengths_Å": {"Hf109–N111": 2.03}, "bonded_neighbours_Å": {"Hf109": "N111 2.03, N129 2.03, N138 2.04, N120 2.04", "N111": "C112 1.44, C110 1.45, Hf109 2.03"}, "bader_charges_e": {"Hf109": 2.4, "N111": -1.27}, "homo_lumo_gap_eV": {"r²SCAN+rVV10": 4.44, "HSE06-D3(BJ)": 4.79}}, {"state": "the path's start", "is": "a minimum", "energy_eV": -2.16, "lengths_Å": {"H108–N111": 1.83, "Hf109–O101": 2.19, "O87–H108": 1.0, "H104–O87": 2.73, "Hf109–N111": 2.27, "O101–H104": 0.96}, "stiff_vibrations_per_cm": [3003, 3764], "bonded_neighbours_Å": {"O87": "H108 1.00, La78 2.44, La79 2.49, La75 2.58", "O101": "H104 0.96, Hf109 2.19, La80 2.55, La78 2.66", "H104": "O101 0.96", "H108": "O87 1.00", "Hf109": "N120 2.10, N138 2.10, N129 2.18, N111 2.27, O101 2.19, O93 2.19", "N111": "C110 1.45, C112 1.45, Hf109 2.27"}, "bader_charges_e": {"O87": -1.35, "O101": -1.29, "H104": 0.55, "H108": 0.58, "Hf109": 2.59, "N111": -1.22, "sum over the atoms from the gas": -0.07}, "gap_eV": {"r²SCAN+rVV10": 2.55, "HSE06-D3(BJ)": 3.3}, "dipole_e_Å": 0.03, "other_bonds_since_the_reactants": "O93–Hf109 formed"}, {"state": "the saddle", "is": "a saddle", "energy_eV": -2.1, "lengths_Å": {"H108–N111": 1.4, "Hf109–O101": 2.18, "O87–H108": 1.15, "H104–O87": 2.74, "Hf109–N111": 2.4, "O101–H104": 0.97}, "angles_deg": {"O87–H108–N111": 176, "Hf109–N111–H108": 110, "N111–Hf109–O101": 79, "H104–O101–Hf109": 108}, "imaginary_wavenumber_per_cm": 525, "stiff_vibrations_per_cm": [1394, 1489, 3759], "bonded_neighbours_Å": {"O87": "H108 1.15, La78 2.41, La79 2.47, La75 2.53", "O101": "H104 0.97, Hf109 2.18, La80 2.55, La78 2.70", "H104": "O101 0.97", "H108": "O87 1.15", "Hf109": "N120 2.09, N138 2.09, N129 2.15, N111 2.40, O101 2.18, O93 2.19", "N111": "C110 1.45, C112 1.46, Hf109 2.40"}, "bader_charges_e": {"O87": -1.35, "O101": -1.29, "H104": 0.55, "H108": 0.55, "Hf109": 2.59, "N111": -1.19}, "gap_eV": {"r²SCAN+rVV10": 2.8, "HSE06-D3(BJ)": 3.51}, "dipole_e_Å": 0.18, "other_bonds_since_the_reactants": "O93–Hf109 formed"}, {"state": "the path's end", "is": "a minimum", "energy_eV": -2.45, "lengths_Å": {"H108–N111": 1.04, "Hf109–O101": 2.16, "O87–H108": 1.8, "H104–O87": 2.83, "Hf109–N111": 2.58, "O101–H104": 0.97}, "stiff_vibrations_per_cm": [1352, 1534, 2991, 3743], "bonded_neighbours_Å": {"O87": "La78 2.31, La79 2.39, La75 2.40", "O101": "H104 0.97, Hf109 2.16, La80 2.61, La78 2.72", "H104": "O101 0.97", "H108": "N111 1.04", "Hf109": "N138 2.09, N120 2.09, N129 2.11, N111 2.58, O101 2.16, O93 2.17", "N111": "H108 1.04, C110 1.47, C112 1.47, Hf109 2.58"}, "bader_charges_e": {"O87": -1.35, "O101": -1.29, "H104": 0.56, "H108": 0.44, "Hf109": 2.58, "N111": -1.13}, "gap_eV": {"r²SCAN+rVV10": 3.09, "HSE06-D3(BJ)": 3.77}, "dipole_e_Å": 0.44, "other_bonds_since_the_reactants": "O93–Hf109 formed"}, {"state": "the surface after the step", "is": "a minimum", "lengths_Å": {"Hf109–O101": 2.13, "H104–O87": 2.08, "O101–H104": 0.98}, "stiff_vibrations_per_cm": [3551], "bonded_neighbours_Å": {"O87": "La78 2.31, La75 2.37, La79 2.40", "O101": "H104 0.98, Hf109 2.13, La80 2.64, La78 2.68", "H104": "O101 0.98", "Hf109": "N120 2.07, N129 2.07, N138 2.08, O93 2.09, O101 2.13"}, "bader_charges_e": {"O87": -1.35, "O101": -1.32, "H104": 0.58, "Hf109": 2.53}, "gap_eV": {"r²SCAN+rVV10": 3.33, "HSE06-D3(BJ)": 3.99}, "band_edges_from_the_vacuum_eV": {"r²SCAN+rVV10": {"highest_filled": -4.5, "lowest_empty": -1.16}, "HSE06-D3(BJ)": {"highest_filled": -5.1, "lowest_empty": -1.1}}, "dipole_e_Å": 0.46, "other_bonds_since_the_reactants": "O93–Hf109 formed"}, {"state": "the leaving gas", "is": "a molecule of C₂H₇N", "lengths_Å": {"H108–N111": 1.01}, "stiff_vibrations_per_cm": [1477, 3517], "bonded_neighbours_Å": {"H108": "N111 1.01", "N111": "H108 1.01, C110 1.45, C112 1.45"}, "bader_charges_e": {"H108": 0.34, "N111": -1.03}, "homo_lumo_gap_eV": {"r²SCAN+rVV10": 5.15, "HSE06-D3(BJ)": 5.61}}]}, "structures": {"about": "Positions in Å of the reacting groups and the atoms that hold them, with the vacuum along +z. The slab is periodic in its plane, so two bonded atoms may be printed a cell apart. The minima and saddles are r²SCAN+rVV10's.", "the path's start": "La75 2.02 1.40 15.76; La78 5.87 0.80 15.69; La79 3.73 4.60 15.89; La80 3.85 -2.23 15.93; O87 4.24 2.31 16.71; O93 7.13 -0.37 17.62; O101 4.60 -0.49 17.64; H104 3.75 -0.10 17.88; H108 4.61 2.17 17.63; Hf109 5.87 -0.28 19.42; C110 6.27 2.98 19.53; N111 5.32 1.92 19.30; C112 4.03 2.42 19.76; H113 6.25 3.36 20.56; H114 7.30 2.64 19.36; H115 6.09 3.86 18.87; H116 4.02 2.64 20.84; H117 3.23 1.70 19.56; H118 3.78 3.39 19.27; C119 3.99 0.02 21.84; N120 4.10 -0.55 20.51; C121 2.91 -1.28 20.18; H122 4.84 0.67 22.06; H123 3.96 -0.76 22.62; H124 3.08 0.63 21.96; H125 3.05 -1.85 19.26; H126 2.02 -0.62 20.06; H127 2.62 -2.01 20.96; C128 5.58 -3.38 20.50; N129 6.34 -2.38 19.78; C130 7.71 -2.82 19.72; H131 4.54 -3.08 20.62; H132 5.60 -4.36 19.99; H133 5.99 -3.56 21.51; H134 7.81 -3.78 19.17; H135 8.15 -2.98 20.72; H136 8.34 -2.08 19.21; C137 8.90 0.85 20.06; N138 7.64 0.25 20.40; C139 7.64 -0.16 21.79; H140 8.92 1.17 19.01; H141 9.75 0.15 20.20; H142 9.14 1.74 20.66; H143 8.51 -0.80 22.03; H144 7.67 0.69 22.49; H145 6.75 -0.75 22.02", "the saddle": "La75 2.05 1.42 15.79; La78 5.83 0.82 15.72; La79 3.74 4.58 15.91; La80 3.83 -2.23 15.92; O87 4.23 2.30 16.73; O93 7.09 -0.35 17.67; O101 4.55 -0.53 17.68; H104 3.69 -0.13 17.88; H108 4.67 2.14 17.79; Hf109 5.81 -0.32 19.44; C110 6.01 3.05 19.41; N111 5.11 1.95 19.10; C112 3.84 2.28 19.74; H113 6.03 3.28 20.49; H114 7.04 2.84 19.13; H115 5.71 3.99 18.90; H116 3.89 2.25 20.83; H117 3.06 1.58 19.43; H118 3.53 3.30 19.47; C119 4.07 -0.13 21.97; N120 4.09 -0.59 20.60; C121 2.86 -1.25 20.27; H122 4.95 0.47 22.20; H123 4.04 -0.97 22.69; H124 3.18 0.50 22.18; H125 2.94 -1.76 19.31; H126 2.00 -0.54 20.22; H127 2.58 -2.01 21.02; C128 5.58 -3.39 20.50; N129 6.34 -2.37 19.81; C130 7.72 -2.80 19.73; H131 4.53 -3.11 20.58; H132 5.63 -4.36 19.98; H133 5.96 -3.57 21.52; H134 7.82 -3.74 19.15; H135 8.14 -3.00 20.73; H136 8.34 -2.03 19.27; C137 8.64 1.10 20.17; N138 7.47 0.35 20.52; C139 7.62 -0.20 21.85; H140 8.63 1.42 19.12; H141 9.57 0.51 20.31; H142 8.77 2.02 20.77; H143 8.57 -0.75 21.96; H144 7.61 0.57 22.63; H145 6.82 -0.91 22.07", "the path's end": "La75 2.05 1.41 15.78; La78 5.76 0.87 15.78; La79 3.72 4.53 15.88; La80 3.83 -2.23 15.91; O87 4.13 2.29 16.60; O93 7.07 -0.36 17.73; O101 4.53 -0.53 17.76; H104 3.65 -0.17 17.92; H108 4.83 2.12 18.25; Hf109 5.82 -0.46 19.50; C110 5.94 3.07 19.69; N111 5.04 1.99 19.26; C112 3.75 2.18 19.92; H113 6.17 2.96 20.75; H114 6.87 3.04 19.13; H115 5.48 4.06 19.52; H116 3.83 2.01 20.99; H117 3.01 1.48 19.52; H118 3.38 3.21 19.77; C119 4.11 -0.33 22.09; N120 4.12 -0.69 20.69; C121 2.86 -1.30 20.34; H122 5.01 0.23 22.36; H123 4.06 -1.21 22.75; H124 3.25 0.30 22.35; H125 2.92 -1.75 19.34; H126 2.02 -0.59 20.35; H127 2.58 -2.11 21.04; C128 5.60 -3.50 20.53; N129 6.36 -2.47 19.87; C130 7.74 -2.89 19.76; H131 4.55 -3.22 20.63; H132 5.64 -4.46 19.97; H133 5.99 -3.71 21.54; H134 7.83 -3.81 19.15; H135 8.18 -3.12 20.74; H136 8.35 -2.11 19.30; C137 8.51 1.15 20.27; N138 7.41 0.29 20.62; C139 7.65 -0.31 21.92; H140 8.43 1.51 19.24; H141 9.48 0.62 20.34; H142 8.60 2.04 20.92; H143 8.64 -0.78 21.97; H144 7.61 0.44 22.73; H145 6.91 -1.08 22.14"}, "notes_on_the_results": {"doubts": ["This path's product lies 0.8 eV above the lowest that was found in r²SCAN+rVV10, so the rise to it is this path's alone, and the step's may be far lower."]}, "run_times": ["search for the step's paths with the learned potential PET-MAD and D3(BJ) (145 atoms): 5,642 s on 16 vCPUs (Intel Xeon).", "first guesses at the step's saddles with the learned potential PET-MAD and D3(BJ) (145 atoms): 1,669 s on 16 vCPUs (AMD EPYC).", "searches for saddles and their ends with a learned potential, and not DFT, 3 runs (145 atoms): 37 to 259 s each on one shared H100.", "turning groups about their bonds, with no energies: 5 s on 4 vCPUs (AMD EPYC).", "relaxations with a learned potential, and not DFT, 2 runs (135 to 145 atoms): 48 to 52 s each on one shared H100.", "checks of the proposed structures with the learned potential PET-MAD and D3(BJ), 2 runs (145 atoms): 153 to 867 s each on 8 vCPUs (AMD EPYC).", "r²SCAN+rVV10 relaxation in our DFT code, with the learned potential PET-MAD choosing the steps, 13 runs (108 to 145 atoms): 58 to 353 s each on 16 vCPUs (AMD EPYC, AMD EPYC 9755, Intel Xeon).", "r²SCAN+rVV10 single point in our DFT code, with a search for lower electronic states, 19 runs (108 to 145 atoms): 65 to 388 s each on 16 vCPUs (AMD EPYC, AMD EPYC 9755, Intel Xeon, Intel Xeon 6975P-C).", "r²SCAN+rVV10 relaxation of a molecule in our DFT code, with the learned potential PET-MAD choosing the steps (37 atoms): 97 s on 16 vCPUs (AMD EPYC).", "r²SCAN+rVV10 single point of a molecule in our DFT code, with a search for lower electronic states (37 atoms): 53 s on 16 vCPUs (AMD EPYC).", "r²SCAN+rVV10 search for saddles and their ends in our DFT code, with the learned potential PET-MAD choosing the steps, 2 runs (145 atoms): 987 to 3,013 s each on 16 vCPUs (AMD EPYC 9755, Intel Xeon).", "search for the lowest product with the learned potential PET-MAD and D3(BJ) (145 atoms): 954 s on 16 vCPUs (AMD EPYC).", "relaxations with the learned potential PET-MAD and D3(BJ) (135 atoms): 161 s on 16 vCPUs (AMD EPYC).", "r²SCAN+rVV10 relaxation of a molecule in our DFT code, with the learned potential PET-MAD choosing the steps, 3 runs (10 atoms): 21 to 62 s each on 8 vCPUs (AMD EPYC, AMD EPYC 9755, Intel Xeon).", "r²SCAN+rVV10 single point of a molecule in our DFT code, with a search for lower electronic states, 3 runs (10 atoms): 19 to 48 s each on 8 vCPUs (AMD EPYC, AMD EPYC 9755, Intel Xeon).", "rev-vdW-DF2 single point in our DFT code, with a search for lower electronic states, 2 runs (108 to 135 atoms): 65 to 103 s each on 16 vCPUs (AMD EPYC, Intel Xeon).", "RPBE single point in our DFT code, with a search for lower electronic states, 2 runs (108 to 135 atoms): 53 to 56 s each on 16 vCPUs (AMD EPYC).", "HSE06-D3(BJ) single point in our DFT code, with a search for lower electronic states (135 atoms): 27 s on one H100.", "ωB97M-V single point in our DFT code, with a search for lower electronic states (135 atoms): 46 s on one H100.", "rev-vdW-DF2 single point of a molecule in our DFT code, with a search for lower electronic states (37 atoms): 39 s on 16 vCPUs (AMD EPYC).", "RPBE single point of a molecule in our DFT code, with a search for lower electronic states (37 atoms): 22 s on 16 vCPUs (AMD EPYC).", "HSE06-D3(BJ) single point of a molecule in our DFT code, with a search for lower electronic states (37 atoms): 14 s on one H200.", "ωB97M-V single point of a molecule in our DFT code, with a search for lower electronic states (37 atoms): 29 s on one H200.", "rev-vdW-DF2 single point of a molecule in our DFT code, with a search for lower electronic states (10 atoms): 15 s on 8 vCPUs (AMD EPYC).", "RPBE single point of a molecule in our DFT code, with a search for lower electronic states (10 atoms): 8 s on 8 vCPUs (AMD EPYC).", "HSE06-D3(BJ) single point of a molecule in our DFT code, with a search for lower electronic states (10 atoms): 19 s on 8 vCPUs (AMD EPYC).", "ωB97M-V single point of a molecule in our DFT code, with a search for lower electronic states (10 atoms): 45 s on 8 vCPUs (AMD EPYC).", "HSE06-D3(BJ) single point in our DFT code, with a search for lower electronic states (108 atoms): 20 s on one H200.", "ωB97M-V single point in our DFT code, with a search for lower electronic states (108 atoms): 35 s on one H200.", "rev-vdW-DF2 single points on 5 structures in our DFT code, with a search for lower electronic states (145 atoms): 865 s on 16 vCPUs (AMD EPYC 9755).", "RPBE single points on 5 structures in our DFT code, with a search for lower electronic states (145 atoms): 574 s on 16 vCPUs (AMD EPYC 9755).", "HSE06-D3(BJ) single points on 5 structures in our DFT code, with a search for lower electronic states (145 atoms): 2,738 s on 16 vCPUs (AMD EPYC 9755).", "ωB97M-V single points on 5 structures in our DFT code, with a search for lower electronic states (145 atoms): 10,063 s on 16 vCPUs (AMD EPYC 9755).", "r²SCAN+rVV10 force constants by finite differences in our DFT code, 11 runs (37 to 145 atoms): 379 to 2,085 s each on 16 vCPUs (AMD EPYC, AMD EPYC 9755, Intel Xeon).", "r²SCAN+rVV10 force constants by finite differences in our DFT code (10 atoms): 69 s on 8 vCPUs (AMD EPYC).", "search for paths from the adsorbed complex with the learned potential PET-MAD and D3(BJ) (145 atoms): 1,438 s on 8 vCPUs (AMD EPYC 9755).", "r²SCAN+rVV10 search for a saddle in our DFT code, with the learned potential PET-MAD choosing the steps, 2 runs (145 atoms): 248 to 290 s each on 16 vCPUs (AMD EPYC 9755).", "rev-vdW-DF2 single points on 4 structures in our DFT code, with a search for lower electronic states (145 atoms): 544 s on 16 vCPUs (AMD EPYC 9755).", "RPBE single points on 4 structures in our DFT code, with a search for lower electronic states (145 atoms): 382 s on 16 vCPUs (AMD EPYC 9755).", "HSE06-D3(BJ) single points on 4 structures in our DFT code, with a search for lower electronic states (145 atoms): 63 s on one H100.", "ωB97M-V single points on 4 structures in our DFT code, with a search for lower electronic states (145 atoms): 133 s on one H100."]}